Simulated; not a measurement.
{"series": "Loss of Br from GaBrₙ as a radical, in the gas", "what_changes": "the number of ligands, n", "about": "These values are gathered from the members' own records, and the series may have further members that aren't given here. A pair of members is compared in the methods that have both. The methods disagree on it if two put it in opposite orders, each by more than any stated margin, and it's otherwise too close to tell if one is within that margin. Signs are counted likewise. A percentage is null where the mean size is within the margin. Agreement between methods doesn't show that they're right.", "quantities": [{"quantity": "the reaction's enthalpy at 298 K, in kJ/mol", "methods_and_checks": ["Single points, in Gaussian bases, on PBE0-D3(BJ) structures, with shared vibrational and spin–orbit terms. CCSD(T) is in a triple-zeta basis, with MP2's correction to quadruple zeta. A member may never have been made. The check that follows covers only the members that are marked as within it. On 36 measured main-group bond enthalpies (nearly all to H, halogens or alkyls, and none of them to Ga or In), ωB97M-V is off by a mean of 10 kJ/mol (3.1%), and passes the marks that were set beforehand."], "members": [{"member": "GaBr3", "ωB97M-V": 327.6, "PBE0-D3(BJ)": 332.9, "r²SCAN-D4": 334.1, "ωB97M(2)": 342.6, "CCSD(T)": 344.1}, {"member": "GaBr2", "ωB97M-V": 137.1, "PBE0-D3(BJ)": 160.0, "r²SCAN-D4": 172.3, "ωB97M(2)": 146.0, "CCSD(T)": 136.8}, {"member": "GaBr", "ωB97M-V": 392.8, "PBE0-D3(BJ)": 401.9, "r²SCAN-D4": 408.5, "ωB97M(2)": 403.4, "CCSD(T)": 399.4}], "agreement": {"margin": 4.0, "all methods": {"on_each_member's_sign": {"agree": 3, "disagree": 0}, "on_each_pair's_order": {"agree": 3, "disagree": 0}}, "PBE0-D3(BJ) against ωB97M-V": {"on_each_member's_sign": {"agree": 3, "disagree": 0}, "on_each_pair's_order": {"agree": 3, "disagree": 0}, "mean_difference": 12.4, "mean_absolute_difference_as_percent_of_the_mean_size": 4.3, "mean_absolute_difference_in_changes_between_members_as_percent_of_their_mean_size": 6.9}, "r²SCAN-D4 against ωB97M-V": {"on_each_member's_sign": {"agree": 3, "disagree": 0}, "on_each_pair's_order": {"agree": 3, "disagree": 0}, "mean_difference": 19.1, "mean_absolute_difference_as_percent_of_the_mean_size": 6.7, "mean_absolute_difference_in_changes_between_members_as_percent_of_their_mean_size": 11.2}, "ωB97M(2) against ωB97M-V": {"on_each_member's_sign": {"agree": 3, "disagree": 0}, "on_each_pair's_order": {"agree": 3, "disagree": 0}, "mean_difference": 11.5, "mean_absolute_difference_as_percent_of_the_mean_size": 4.0, "mean_absolute_difference_in_changes_between_members_as_percent_of_their_mean_size": 2.4}, "CCSD(T) against ωB97M-V": {"on_each_member's_sign": {"agree": 3, "disagree": 0}, "on_each_pair's_order": {"agree": 3, "disagree": 0}, "mean_difference": 7.6, "mean_absolute_difference_as_percent_of_the_mean_size": 2.7, "mean_absolute_difference_in_changes_between_members_as_percent_of_their_mean_size": 6.6}}}, {"quantity": "the length of the bond that breaks, in Å", "methods_and_checks": ["Relaxed in PBE0-D3(BJ), in the DFT code. On 33 measured gas-phase bond lengths, PBE0-D3(BJ) is off by a mean of 0.009 Å (0.5%), and passes the marks that were set beforehand."], "members": [{"member": "GaBr3", "PBE0-D3(BJ)": 2.251}, {"member": "GaBr2", "PBE0-D3(BJ)": 2.308}, {"member": "GaBr", "PBE0-D3(BJ)": 2.367}]}]}